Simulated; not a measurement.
{"formula": "InGa2N3", "space_group": "Cc", "property": "orbital make-up of the electronic states", "method": {"name": "r²SCAN, with Löwdin's projections of the states", "program": "our DFT code", "known_error": "In our tests on 61 crystals, our DFT code and VASP agreed within 0.05 eV on a centre and 1 point on a share nine times in ten, but another choice of orbitals often changes a share by 10 to 60% of itself, and typically moves a centre by 0.1 eV, or by 0.3 for an early metal's d and 0.7 for a metal's p."}, "notes": ["Our DFT code projects the states on free atoms' orbitals, made orthogonal by Löwdin's method, and our own script averages over energy, so counts and shares are approximate.", "A shell's centre is the mean energy of the middle 80% of its filled states, over all its element's atoms, and its marks are the means around their 10% and 90% points. Its count includes its share of the bonds, so a formally empty shell has one too.", "What a shell has below the lowest energy that is counted, as in the 2s bands of N, O and F, is left out, so its count can be short.", "Energies are from the valence-band top, and states are counted down to −12 eV, or −17 for In 5s and Ga 4s. A shell may have gaps between its marks, so its centre is a mean and needn't be a level. Weight in a distant band can pull a mark far out, and the centre too.", "The shares of the highest filled and the lowest empty state are means over any states that are degenerate with them. Those within 0.3 eV can differ, since a flatter band nearby can outweigh that state.", "These states are calculated without spin–orbit coupling, which would split In 5p.", "The remaining notes are on the crystal's structure and ground state.", "The gap in r²SCAN is typically 20 to 30% too narrow, by our tests."], "caution": "Some of these results are doubtful; see the notes after them.", "structure": {"cell": {"a": 5.701, "b": 9.916, "c": 5.679, "beta": 109.04}, "sites": [["In", "4a", 0, 0.0869, 0], ["Ga", "4a", 0.0009, 0.4173, 0.9982], ["Ga", "4a", 0.4985, 0.2455, 0.9978], ["N", "4a", 0.359, 0.4033, 0.1035], ["N", "4a", 0.3635, 0.2354, 0.6303], ["N", "4a", 0.3991, 0.0815, 0.1325]], "relaxed_in": "r²SCAN", "starting_structure": "a calculated one from the Alexandria database"}, "values": {"filled_shells": {"In 5s": {"electrons_per_atom": 0.8, "centre_eV": -5.65, "lower_mark_eV": -14.4, "upper_mark_eV": -2.5}, "In 5p": {"electrons_per_atom": 1.0, "centre_eV": -2.97, "lower_mark_eV": -7.9, "upper_mark_eV": -0.9}, "Ga 4s": {"electrons_per_atom": 0.8, "centre_eV": -7.26, "lower_mark_eV": -15.7, "upper_mark_eV": -3.2}, "Ga 4p": {"electrons_per_atom": 1.0, "centre_eV": -3.4, "lower_mark_eV": -8.2, "upper_mark_eV": -1.4}, "N 2p": {"electrons_per_atom": 4.2, "centre_eV": -2.63, "lower_mark_eV": -5.7, "upper_mark_eV": -0.7}}, "shares_within_0.3_eV_of_the_valence_band_top_percent": {"N 2p": 91, "In 5p": 2, "Ga 4p": 2, "the rest": 5}, "shares_within_0.3_eV_of_the_conduction_band_bottom_percent": {"Ga 4s": 25, "In 5s": 22, "N 2p": 13, "Ga 4p": 1, "In 5p": 1, "the rest": 37}, "shares_of_the_highest_filled_state_percent": {"N 2p": 93, "In 5p": 1, "the rest": 5}, "shares_of_the_lowest_empty_state_percent": {"Ga 4s": 30, "In 5s": 25, "N 2p": 3, "the rest": 42}}, "ground_state": {"method": "r²SCAN", "program": "our DFT code", "energy_above_hull_meV_per_atom": 37, "magnetic_order": "none"}, "notes_on_the_results": {"notes": ["At the conduction-band bottom the band is so light that few k-points lie near it, so the shares within 0.3 eV of it may be off by 10 points.", "The rest of the states lies in shells that aren't named, such as most elements' outer s, or in no orbital, as between the atoms. At the lowest empty state it is so large that the named shells are a poor description.", "The remaining notes are on the crystal's structure and ground state.", "Another structure of this formula, one from the Materials Project in space group Cmc2_1, lies 25 meV per atom below the crystal."]}, "run_times": {"this_property": ["Our DFT code, r²SCAN single point with density of states (12 atoms, 180 k-points, 1,584-point k-mesh for the density of states): 47 s on 16 vCPUs (AMD EPYC)."]}}